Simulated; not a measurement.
{"formula": "Al3BN4", "space_group": "Cm", "property": "Seebeck coefficient against doping and temperature", "of": {"carriers": "electrons"}, "method": {"name": "Boltzmann equation at a constant relaxation time, on r²SCAN's bands with spin–orbit coupling", "program": "The DFT code and BoltzTraP2 26.3.1"}, "notes": ["BoltzTraP2 interpolated the bands from 417 k-points that symmetry leaves distinct, and misses further points near the edges by about 1 meV.", "Each mass is that of one parabolic band with as many electrons and the same conductivity or Seebeck coefficient.", "The values without an axis are for grains of all orientations side by side. In so low a symmetry the axes are the conductivity's principal ones, which are found anew at each doping and temperature.", "While one sign of carrier conducts, the coefficient depends on how the relaxation time changes with energy, and not on its length. The second set of values has scattering in proportion to the density of states, which in doped crystals missed measurements by more, nearly always falling short, and sometimes had the wrong sign.", "Doping only moves the Fermi level in the static crystal's bands, which is crude at 10²¹ per cm³. Phonon drag and polarons are left out, and whether the crystal can be so doped or so heated isn't calculated.", "The remaining notes are on the crystal's structure and ground state.", "The gap in r²SCAN is typically 20 to 30% too narrow, by our tests."], "caution": "Some of these results are doubtful; see the notes after them.", "structure": {"cell": {"a": 10.835, "b": 2.993, "c": 5.17, "beta": 117.64}, "sites": [["Al", "2a", 0, 0, 0], ["Al", "2a", 0.2391, 0, 0.5791], ["Al", "2a", 0.4838, 0, 0.4781], ["B", "2a", 0.7332, 0, 0.0493], ["N", "2a", 0.0495, 0, 0.3857], ["N", "2a", 0.2869, 0, 0.2625], ["N", "2a", 0.5668, 0, 0.8904], ["N", "2a", 0.7998, 0, 0.8281]], "relaxed_in": "r²SCAN", "starting_structure": "an ordered model of a disordered alloy, made by putting other elements into a structure from the Materials Project or the Crystallography Open Database and relaxing it with the learned potential PET-OMat"}, "values": {"net_doping_per_cm3": [1e+18, 1e+19, 1e+20, 1e+21], "seebeck_coefficient_microvolt_per_K": {"300 K": [-410, -220, -79, -41], "600 K": [-519, -324, -161, -77], "900 K": [-602, -406, -230, -109]}, "seebeck_coefficient_with_scattering_by_density_of_states_microvolt_per_K": {"300 K": [-353, -168, -38, -19], "600 K": [-444, -250, -79, -28], "900 K": [-503, -306, -125, -36]}, "seebeck_coefficient_by_axis_microvolt_per_K": {"best conducting": {"300 K": [-411, -221, -79, -37], "600 K": [-517, -322, -156, -72], "900 K": [-596, -400, -222, -104]}, "second": {"300 K": [-411, -221, -80, -41], "600 K": [-521, -327, -164, -78], "900 K": [-606, -410, -233, -111]}, "third": {"300 K": [-402, -212, -76, -49], "600 K": [-518, -324, -170, -90], "900 K": [-616, -420, -248, -122]}}, "conductivity_over_relaxation_time_1e18_per_ohm_m_s": {"300 K": [0.06, 0.6, 5.4, 42], "600 K": [0.056, 0.55, 5.2, 42], "900 K": [0.051, 0.51, 4.8, 40]}, "conductivity_over_relaxation_time_by_axis_1e18_per_ohm_m_s": {"best conducting": {"300 K": [0.087, 0.86, 8.0, 55], "600 K": [0.081, 0.8, 7.5, 54], "900 K": [0.072, 0.72, 6.8, 52]}, "second": {"300 K": [0.071, 0.7, 6.5, 53], "600 K": [0.066, 0.66, 6.3, 52], "900 K": [0.062, 0.61, 5.9, 51]}, "third": {"300 K": [0.022, 0.22, 1.8, 18], "600 K": [0.02, 0.19, 1.8, 18], "900 K": [0.018, 0.18, 1.8, 18]}}, "fermi_level_above_the_conduction_band_bottom_eV": {"300 K": [-0.06, 0.01, 0.14, 0.4], "600 K": [-0.17, -0.05, 0.11, 0.38], "900 K": [-0.32, -0.14, 0.06, 0.36]}, "conductivity_mass_in_electron_masses": {"300 K": [0.47, 0.47, 0.52, 0.67], "600 K": [0.51, 0.51, 0.55, 0.68], "900 K": [0.56, 0.56, 0.58, 0.7]}, "seebeck_mass_in_electron_masses": {"300 K": [0.52, 0.53, 0.59, 1.4], "600 K": [0.61, 0.62, 0.73, 1.3], "900 K": [0.78, 0.79, 0.89, 1.3]}, "highest_power_factor_over_relaxation_time_1e10_W_per_m_K2_s": {"300 K": 7.3, "600 K": 25, "900 K": 48}, "doping_at_that_power_factor_per_cm3": {"300 K": 7e+20, "600 K": 9e+20, "900 K": 1e+21}, "seebeck_coefficient_at_that_power_factor_microvolt_per_K": {"300 K": -50, "600 K": -81, "900 K": -109}, "with_a_coefficient_of_at_least_100_microvolt_per_K": {"highest_power_factor_over_relaxation_time_1e10_W_per_m_K2_s": {"300 K": 3.5, "600 K": 23}, "doping_at_that_power_factor_per_cm3": {"300 K": 4e+19, "600 K": 5e+20}, "seebeck_coefficient_at_that_power_factor_microvolt_per_K": {"300 K": -121, "600 K": -100}}, "gap_of_these_bands_eV": 4.51}, "ground_state": {"method": "r²SCAN", "program": "dft", "energy_above_hull_meV_per_atom": 259, "magnetic_order": "none"}, "notes_on_the_results": {"notes": ["The bands have a gap of 4.51 eV, against a gap of 4.51 eV without spin–orbit coupling.", "Within 0.3 eV of their bottom, the conduction bands have minima at Γ (one valley) and at a point near k = (0, 0.39, 0.5) (2 valleys, 0.23 eV higher). Here k is in the reciprocal axes of the conventional cell. Valleys with a barrier of under 15 meV between them count as one.", "The highest power factor is sought among the dopings of 10¹⁷ to 10²¹ per cm³ that give the coefficient the carriers' own sign, and leave the Fermi level within 0.5 eV of the gap. At 900 K it is still rising at one of those limits. At 300 and 600 K its coefficient is under 100 μV/K in size, so the carriers' own conduction of heat would leave a poor thermoelectric."], "on_the_method": {"known_error": "In our only tests with gaps over 1 eV in r²SCAN, on three oxides and TiCoSb, whose gaps reach 2.2 eV, it fell short of all 14 measured coefficients, typically by a third."}}, "run_times": {"this_property": ["r²SCAN+SOC single point with band energies, 3 runs (8 atoms, 135 k-points): from 7 s (bands at 76 k-points) to 11 s (bands at 223 k-points) on 16 vCPUs (AMD EPYC), summing to 27 s.", "BoltzTraP2, band interpolation and Boltzmann transport (8 atoms, 14 bands, 417 irreducible k-points): 12 s on 4 vCPUs (AMD EPYC).", "BoltzTraP2, band interpolation and search for valleys (8 atoms, 14 bands, 417 irreducible k-points): 8 s on 4 vCPUs (AMD EPYC).", "Together these used 8.5 vCPU-minutes."]}}